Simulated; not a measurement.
{"formula": "Mn2CoAl", "space_group": "F-43m", "property": "core-level shift in X-ray photoemission", "of": {"line": "Al 2p", "reference": "aluminium, in space group 225"}, "method": {"name": "r²SCAN without spin–orbit coupling, with a core electron lifted to the Fermi level on one atom in a supercell of 32 atoms, and the valence electrons relaxed (ΔSCF). Our own script subtracts the reference crystal's result", "program": "VASP 6.6.1", "known_error": "Our only tests on magnets were ten lines of Fe, Co, Ni, NiO, Co₃Sn₂S₂, CuBi₂O₄ and VN (to which r²SCAN gives moments), of which divalent Cu's lay 1.5 eV below the measured one, and the others from 0.7 below to 0.4 above, while in ionic oxides without moments most lines were about 1 eV too high."}, "notes": ["A positive shift is a higher binding energy than the reference's. The initial-state part is from the level's depth in the ground state, and the screening part is positive where the hole is screened less well than in the reference. Satellites, vibrations and surfaces are left out.", "The level's depth is from the crystal's own cell, and the screening part from two runs of the supercell with the same settings, with the hole and without. There the hole's atom is a species of its own, and the others may have softer PAW files.", "The reference was calculated at its measured structure.", "The remaining notes are on the crystal's structure and ground state.", "A real form can lie above another if it is made at high pressure or temperature. DFT can also misrank two forms, as r²SCAN puts rutile above anatase, and hcp Co above bcc.", "r²SCAN puts the magnetic metals Cr, Fe and Co too low in energy beside many of their compounds, so one that has been made can seem unstable, most of all where that element is among its competing phases.", "r²SCAN can give a metal moments that are too large, or that the real one lacks, and can choose the wrong order.", "r²SCAN's large moments on Mn made several metals' volumes over 5% too large in our tests."], "caution": "The crystal's structure or ground state is in some doubt; see the notes after the results.", "structure": {"cell": {"a": 5.837}, "sites": [["Mn", "4a", 0, 0, 0], ["Mn", "4c", 0.25, 0.25, 0.25], ["Co", "4b", 0.5, 0.5, 0.5], ["Al", "4d", 0.75, 0.75, 0.75]], "relaxed_in": "r²SCAN", "starting_structure": "a calculated one from the Materials Project"}, "values": {"binding_energy_from_the_fermi_level_eV": 71.94, "binding_energy_shift_eV": -0.76, "initial_state_part_eV": -1.11, "screening_part_eV": 0.36, "counted_from": "the Fermi level", "reference_counted_from": "the Fermi level"}, "ground_state": {"method": "r²SCAN", "program": "our DFT code", "energy_above_hull_meV_per_atom": 29, "magnetic_order": "ferrimagnetic"}, "notes_on_the_results": {"notes": ["The spins were started in the crystal's ferrimagnetic order. The reference, aluminium, is calculated with no moments allowed, so any shift includes what the moments themselves do.", "The remaining notes are on the crystal's structure and ground state.", "The crystal lies 29 meV per atom above another structure of this formula, one from our own calculations in space group Fm-3m."]}, "run_times": {"this_property": ["VASP, r²SCAN ground state with its core levels, 2 runs: 12 s (1 atom, 23×23×23 k-mesh) and 66 s (4 atoms, 16×16×16 k-mesh, spin-polarised) on 16 vCPUs.", "VASP, r²SCAN ΔSCF core-level binding energy from a ground state and a core-hole run, 2 runs (4×4×4 k-mesh): 77 s (27 atoms) and 13 min (32 atoms, spin-polarised) on 16 vCPUs.", "Together these used 4.1 vCPU-hours.", "Its runs, timed or not, include those on its reference."]}}